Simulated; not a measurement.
{"step": "Ni(CH2CHCH2)* + H* → Ni* + CH3CHCH2*", "face": "NiSi(010)", "about": "Part of a network of reactions for the thermal atomic layer deposition of NiSi on itself. The slab was cut from the crystal at rev-vdW-DF2's lattice (a = 5.156, b = 3.364, c = 5.600 Å), and is 6.7 Å thick, with its lowest 40% of atoms held and Ni and Si outermost. In rev-vdW-DF2 its surface energy is 16% above that of the lowest face that was tried, (111), at chemical potentials midway between those of the film's equilibria with its two neighbouring solids. In rev-vdW-DF2's tests of this slab with Cl, CO and an adatom, a finer k-mesh than the energies' moved an energy of adsorption by up to 0.01 eV (0.9%), a wider cell (where the site was the same) by 0.05 eV (3.9%), and more held layers by 0.03 eV (2.3%), where the percentages are of those energies' mean size. Large adsorbates in the wide cell also shift the top atoms sideways, by up to 0.5 Å, which those tests don't cover. ", "method": "Plane-wave PAW DFT in our DFT code. rev-vdW-DF2 made the structures and vibrations, from starts that learned potentials proposed, and r²SCAN+rVV10, optB88-vdW and RPBE are single points on those structures. optB88-vdW is close kin to rev-vdW-DF2, so their agreement shows little, and RPBE has no dispersion, so it binds large fragments too weakly. A star marks what is adsorbed. Each fragment is alone in its cell on a clean face, where a film that grows is crowded and rough. Energies are electronic, with no zero-point energy unless they say so. The slab is Ni40Si40, with its lowest 32 atoms held, in a cell of 1.16 nm² by 22.5 Å, with a dipole correction. Its k-mesh is 2×2 shifted for structures and 3×3 shifted for energies, which are extrapolated from a Gaussian smearing of 0.2 eV. Each energy had a search for lower electronic states. rev-vdW-DF2's also tested for a magnet, and the other methods have spin only where it found one. Wavenumbers are with the slab held still, so by the reduced mass the stretch of a bond to one of its atoms is too low, by up to about half where that atom is much the lighter. Reactants and products are each at their lowest found, and apart, from runs that aren't among those timed here. Atoms count as bonded within 1.22 times the sum of their covalent radii plus 0.1 Å, and hollows of different stacking aren't told apart.", "search": "The learned potential PET-MAD began 32 scans, and refined the lowest, which it also tried at 24 other places. Another learned potential climbed from 32 copies of the lowest tops. DFT tried 2 of the lowest paths, and a lower one may exist. Moves between sites and conformers are taken to be faster than the step. One calculator jumped between all these structures, which is the likely cause of any warning on its trajectory's energy.", "known_errors": ["Against 15 barriers of small molecules on Ru, Rh, Ir and NiAl, derived from measurements (three are those of functionals that match molecular beams, one of them RPBE), the mean absolute error was 0.41 eV (46% of the mean size) in rev-vdW-DF2, 0.50 (55%) in r²SCAN+rVV10, 0.35 (39%) in optB88-vdW and 0.16 (18%) in RPBE. On average rev-vdW-DF2 put the 7 from the gas 0.56 eV (77%) too low, the 5 splittings on the surface 0.29 eV (31%) too low and the 3 recombinations 0.28 eV (22%) too high. In rev-vdW-DF2, 29 differences between them of over 0.2 eV (0.87 on average) were 58% off, and 86% had the right sign. So rev-vdW-DF2 missed our pass mark (0.2 eV and 25%, with differences under 50% off and 85% right in sign). RPBE met it. Trends between faces are barely tested. No measured case had a halogen, a precursor or a large ligand, or was on Mo or a silicide.", "In all 26 whole reactions that were checked against tabulated enthalpies (of metal halides, carbonyls and RuO₄), all four methods put the way from the gaseous precursor to the film too far uphill, by a mean 1.6 to 1.9 eV a molecule (47% to 57% of the mean size). Their spread doesn't show this error, and how it's shared among the steps is unknown.", "A random 162 steps were searched again on PET-MAD alone, about three times as hard and from another seed. In rev-vdW-DF2 its top was over 0.1 eV lower (about 14% of a typical barrier) in 24, and that much higher in 11. Only 10 of the lower ones were converged saddles that lead to the products, and those were at most 0.5 eV lower.", "As a test of the program alone, VASP made r²SCAN+rVV10 single points on the same structures for 1099 steps of smaller fragments without spin. Its barriers differed from our DFT code's by a mean 0.004 eV (0.6% of their mean size), and by at most 0.03."], "outcome": "The top is a saddle that was converged on DFT's forces, with a negative curvature along its mode. DFT relaxations from its two sides gave the structures before and after it. Those could stop at 0.05 eV/Å, so either may be a shelf and no true minimum.", "top_above_the_reactants_eV": {"rev-vdW-DF2": 0.96, "r²SCAN+rVV10": 1.1, "optB88-vdW": 1.03, "RPBE": 0.99, "range": "0.14 eV, 14% of their mean size (0.14 eV without RPBE)"}, "reaction_energy_eV": {"rev-vdW-DF2": -0.24, "r²SCAN+rVV10": -0.18, "optB88-vdW": -0.28, "RPBE": -0.34, "range": "0.16 eV, 62% of their mean size (0.10 eV without RPBE)", "signs": "agree"}, "rates": {"about": "By transition-state theory, at kT/h over the highest in free energy of the top and the two sides, with no tunnelling, diffusion or count of equivalent paths. Where two fragments meet, a constant is per site, and is to be multiplied by both coverages. The adsorbate's atoms vibrate harmonically on a rigid slab, with imaginary modes and those under 50 cm⁻¹ raised to that, which understates the entropy of what is loosely bound.", "°C": [200, 300, 400], "forward": {"rev-vdW-DF2_zero_point_change_to_the_top_eV": -0.04, "rev-vdW-DF2_prefactor_over_the_top_at_300_°C_per_s": "7.6e+12", "log10_rate_constant_per_s": {"rev-vdW-DF2": [3.1, 4.8, 6.0], "r²SCAN+rVV10": [1.6, 3.6, 5.0], "optB88-vdW": [2.3, 4.2, 5.5], "RPBE": [2.8, 4.6, 5.8], "range": [1.5, 1.2, 1.0], "range_without_RPBE": [1.5, 1.2, 1.0]}}, "backward": {"rev-vdW-DF2_zero_point_change_to_the_top_eV": -0.15, "rev-vdW-DF2_prefactor_over_the_top_at_300_°C_per_s": "7.3e+12", "log10_rate_constant_per_s": {"rev-vdW-DF2": [1.6, 3.6, 5.0], "r²SCAN+rVV10": [0.8, 3.0, 4.5], "optB88-vdW": [0.5, 2.7, 4.3], "RPBE": [0.2, 2.5, 4.1], "range": [1.4, 1.1, 0.9], "range_without_RPBE": [1.1, 0.9, 0.7]}}}, "in_rev-vdW-DF2": {"apart": {"Ni(CH2CHCH2)*": "Ni to 3 Ni and 3 Si; C to 1 Si", "H*": "H to 1 Si", "Ni*": "Ni to 4 Ni and 3 Si", "CH3CHCH2*": "C to 1 Si (×2)"}, "along_the_path": {"before": {"eV_against_the_top_on_the_structures_mesh": -0.52, "parting_Ni1–C7_Å": 2.09, "forming_C7–H10_Å": 2.5, "bonded": "Ni to 4 Ni and 3 Si; C to 1 Si; H to 2 Ni"}, "top": {"eV_against_the_top_on_the_structures_mesh": 0.0, "parting_Ni1–C7_Å": 2.08, "forming_C7–H10_Å": 1.45, "bonded": "Ni to 4 Ni and 3 Si; C to 1 Si"}, "after": {"eV_against_the_top_on_the_structures_mesh": -0.68, "parting_Ni1–C7_Å": 3.83, "forming_C7–H10_Å": 1.1, "bonded": "Ni to 4 Ni and 3 Si; C to 1 Si (×2)"}}, "at_the_top": {"bonds_to_the_slab_Å": {"Ni1–Si(s)": [2.22, 2.28, 2.53], "Ni1–Ni(s)": [2.45, 2.66, 2.67, 2.7], "C2–Si(s)": [1.95]}, "own_bonds_Å": {"Ni1–C5": 2.1, "C2–C5": 1.51, "Ni1–C7": 2.08, "C5–C7": 1.45, "Ni1–H10": 1.6}, "bader_charge_e": -0.74, "bader_charges_e": {"Ni1": -0.06, "C2": -0.59, "C5": -0.13, "C7": -0.11}, "work_function_eV": {"clean": 5.01, "with_it": 4.31}, "d_band_centre_of_the_bonded_atoms_when_clean_eV": -2.02, "largest_move_of_a_slab_atom_Å": 0.25, "wavenumbers_cm-1": "824i 101 131 138 168 213 234 335 359 419 488 585 690 845 873 934 1047 1072 1099 1131 1187 1312 1380 1420 1640 2918 2975 2979 3038 3075", "structure_Å": "Ni1 0.00 0.00 0.63; C2 -0.58 -2.73 1.87; H3 -1.59 -3.18 1.86; H4 0.02 -3.27 2.63; C5 -0.65 -1.26 2.19; H6 -1.57 -0.90 2.66; C7 0.57 -0.55 2.55; H8 0.47 0.33 3.19; H9 1.42 -1.19 2.83; H10 1.37 -0.08 1.45; Si(s) 1.05 0.17 -1.66; Ni(s) -0.51 -1.50 -1.55; Ni(s) -1.13 1.08 -1.53; Si(s) 0.13 2.21 0.10; Si(s) -2.05 -0.53 -0.01; Ni(s) 1.87 -1.37 -0.15; Ni(s) 2.31 1.13 -0.07; Si(s) 0.26 -3.00 0.13"}}, "run_times": ["a search for a fragment's poses with the learned potential PET-MAD (89 atoms): 972 s on 16 vCPUs (Intel Xeon).", "a search for a step's saddles with the learned potential PET-MAD (90 atoms): 2,875 s on 16 vCPUs (Intel Xeon).", "rev-vdW-DF2 search for a saddle and its ends in our DFT code, with the learned potential PET-MAD choosing the steps (90 atoms): 896 s on 16 vCPUs (Intel Xeon).", "rev-vdW-DF2 relaxation of a slab in our DFT code (80 atoms): 40 s on 16 vCPUs (Intel Xeon).", "rev-vdW-DF2 single point on a slab in our DFT code, with a search for lower electronic states, 3 runs (80 to 90 atoms): 25 to 288 s each on 16 vCPUs (AMD EPYC, Intel Xeon).", "r²SCAN+rVV10 single point on a slab in our DFT code, with a search for lower electronic states, 2 runs (80 to 90 atoms): 243 to 251 s each on 16 vCPUs (Intel Xeon).", "optB88-vdW single point on a slab in our DFT code, with a search for lower electronic states, 2 runs (80 to 90 atoms): 48 to 138 s each on 16 vCPUs (Intel Xeon).", "RPBE single point on a slab in our DFT code, with a search for lower electronic states, 2 runs (80 to 90 atoms): 28 to 96 s each on 16 vCPUs (AMD EPYC, Intel Xeon).", "searches for saddles and their ends with a learned potential, and not DFT (90 atoms): 34 s on one shared H100.", "rev-vdW-DF2 force constants of an adsorbate by finite differences in our DFT code, 2 runs (90 atoms): 752 to 864 s each on 16 vCPUs (Intel Xeon)."]}